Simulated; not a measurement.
{"formula": "CdGeN2", "space_group": "Pna2_1", "property": "point defect", "of": {"defect": "N vacancy", "site": ["N", "4a", 0.1143, 0.1576, 0.4151]}, "method": {"name": "r²SCAN supercell at one k-point, searched from several starting structures in PBEsol, corrected for its size, and set against HSE06's band edges", "program": "VASP 6.6.1, with our DFT code for the band edges and the permittivity, and pydefect 0.10.1 for the correction", "known_error": "Seven anion vacancies' levels were 0.6 eV from measured ones on average; formation energies were 0.5 eV off for Schottky and Frenkel pairs, nearly all in halides, and a like calculation of neutral oxygen vacancies was 0.8 eV off."}, "notes": ["The remaining notes are on the crystal's structure and ground state.", "The gap in r²SCAN is typically 20 to 30% too narrow, by our tests."], "caution": "Some of these results are doubtful; see the notes after them.", "structure": {"cell": {"a": 5.613, "b": 6.891, "c": 5.425}, "sites": [["Cd", "4a", 0.0789, 0.1236, 0], ["Ge", "4a", 0.0662, 0.6254, 0.0033], ["N", "4a", 0.0475, 0.5928, 0.3435], ["N", "4a", 0.1143, 0.1576, 0.4151]], "relaxed_in": "r²SCAN", "starting_structure": "a calculated one from the Materials Project"}, "values": {"host_band_gap_eV": 2.27, "stable_charges": [3, 1, 0], "further_charges_may_be_stable": true, "transition_levels": [{"charges": "+3/+1", "above_valence_band_eV": 0.58, "below_conduction_band_eV": 1.68}, {"charges": "+1/0", "above_valence_band_eV": 2.25, "below_conduction_band_eV": 0.02, "kind": "shallow donor"}], "formation_energy_with_fermi_level_at_valence_band_top_eV": {"+3": -1.06, "+2": -0.45, "+1": 0.1, "0": 2.35}, "formation_energy_with_fermi_level_in_mid_gap_eV": 1.23, "growth_for_these_energies": {"chemical_potentials_from_elements_at_0_K_eV": {"N": -0.06}, "in_equilibrium_with": ["elemental Cd", "solid Ge₃N₄ from the Materials Project"]}, "capture_of_a_carrier": {"charge_before": 3, "captures": "electron", "zero_phonon_line_eV": 1.65, "relaxation_energy_eV": 0.79, "mean_phonon_energy_meV": 31, "huang_rhys_factor": 25.9, "classical_barrier_to_nonradiative_capture_eV": 0.23, "emission_peak_if_radiative_eV": 0.86, "emission_width_at_300_K_eV": 0.5}}, "ground_state": {"method": "r²SCAN", "program": "our DFT code", "energy_above_hull_meV_per_atom": 0, "magnetic_order": "none"}, "notes_on_the_results": {"notes": ["Charges from +3 to −1 were calculated, in a supercell of 64 atoms whose images lie 10.4 Å apart. There, at one mean-value k-point, away from Γ, VASP relaxed 15 defect structures with PBEsol, and then, with r²SCAN, the best at each charge that the defect held. A relaxation stops, often at its first step in the second functional, once it is predicted to gain under 4 meV more in the first or 8 meV in the second, and that gain is counted. One that runs out of steps may have up to 50 meV left. The size correction (after Kumagai and Oba) uses a static permittivity of 10.8 to 11.9 by axis. Of two sites it is on the one that is lowest at a charge of +3, by 0.25 eV in PBEsol. Its other charges were started only there, and on another site its levels may differ.", "Aligned by the mean electrostatic potential, HSE06's valence-band top lies 0.56 eV below r²SCAN's, and its conduction-band bottom 0.22 eV above r²SCAN's, whose gap is 1.48 eV with the supercell's settings. Unless it is said below, a deep level stays put while those edges move, so its depth changes by that edge's shift.", "The level (+3/+1) takes more than one electron at once, but there the charge +2 lies 0.03 eV higher, so near that a negative U isn't shown. The level (+1/0) is shallow: no deeper state of its electron was found by a search that began in PBEsol, and a hydrogen-like model with a calculated band mass of 0.17 free-electron masses binds it by roughly 0.018 eV.", "At a charge of +3, its 2 nearest Ge (at first 1.87 Å away) move about 0.45 Å outwards, and its 2 nearest Cd (at first 2.27 Å away) move about 0.3 Å outwards. At a charge of +1, its 2 nearest Ge (at first 1.87 Å away) move by under 0.05 Å on average, and its 2 nearest Cd (at first 2.27 Å away) move about 0.05 Å inwards.", "By these energies the crystal can't form from N₂ at 1000 K and 1 bar (−1.03 eV for N), so the growth that needs the least of that gas is taken, whether or not it is the best.", "At a charge of +3 the defect can capture an electron from the conduction-band bottom, which frees 1.65 eV. The atoms then move, by 4.8 amu^½ Å in mass-weighted distance, and give 0.79 eV to phonons, so the emission peaks at 0.86 eV. Of that relaxation, 0.13 eV is the correction for the cell's size, mostly for the ions' polarisation beyond it. The motion and its forces are only those within the cell. By the forces that set off that motion, the phonons' mean energy is 31 meV, and so the Huang–Rhys factor is 26. That makes the band 0.37 eV wide at half its height in the cold, and 0.50 eV at 300 K. The two states' parabolas cross 0.23 eV up, which is the classical barrier to capture without light. Any error in HSE06's gap passes into these energies. This capture is at the level (+3/+2), 0.61 eV above the valence-band top and 1.65 eV below the conduction-band bottom. That isn't among the levels above, since the state at a charge of +2 misses being stable by 0.03 eV where it comes nearest. In that state, with one unpaired electron and 62% of the atoms' spin on five N and two Ge, its 2 nearest Ge (at first 1.87 Å away) move about 0.15 Å outwards, and its 2 nearest Cd (at first 2.27 Å away) move about 0.1 Å outwards. Stiff modes rule the phonons' mean energy, so the Huang–Rhys factor is a lower bound. In our tests in GaN, this method's emission peaks were 0.15 to 0.9 eV too low.", "No search was made for a distortion that traps its electron on the host's atoms, and one so light is taken to stay free.", "With the Fermi level at the valence-band top, the formation energy is 5.45 eV at a charge of −1. By these runs that charge is never stable, and in a larger cell the defect may not keep it.", "With the Fermi level less than 0.35 eV above the valence-band top its energy is below zero, so it would form until it had pushed the Fermi level back."]}, "run_times": {"this_property": ["Our DFT code, r²SCAN single point (16 atoms, 48 k-points): 8 s on 4 vCPUs (Intel Xeon 6975P-C).", "Our DFT code, HSE06 single point with band energies (16 atoms, 90 k-points, bands at 1 k-point): 1.9 min on 16 vCPUs (AMD EPYC).", "Our DFT code, r²SCAN single point with band energies (16 atoms, 108 k-points, bands at 4 k-points): 14 s on 4 vCPUs (AMD EPYC 9R45).", "Our DFT code, r²SCAN DFPT Γ-point phonons, permittivity and Born charges with their ground state (16 atoms, 120 k-points, further k-points of its own for the field's response): 9 s on one H100 GPU.", "pydefect, finite-size charge corrections, 18 runs: 1 to 3 s each on 4 vCPUs, summing to 37 s.", "Its runs, timed or not, include those on the perfect crystal, and any on an element, but not those behind its hull of competing phases."]}}